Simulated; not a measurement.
{"step": "Rh(MeCp)(chd)* → Rh(cyclo[CH2CHCHCHCHCH])(MeCp)* + H*", "covered_by": "H*, 16 in the cell, or 10.2 a nm²", "abbreviations": {"MeCp": "methylcyclopentadienyl, C6H7", "chd": "1,3-cyclohexadiene, C6H8"}, "face": "Rh(111)", "about": "Part of a network of reactions for the thermal atomic layer deposition of Rh on itself. The slab was cut from the crystal at rev-vdW-DF2's lattice (a = 3.811 Å), and is 6.6 Å thick, with its lowest 50% of atoms held. In rev-vdW-DF2's tests of this slab with Cl, CO and an adatom, a finer k-mesh than the energies' moved an energy of adsorption by up to 0.01 eV (0.6%), a wider cell (where the site was the same) by 0.04 eV (2.1%), and more held layers by 0.06 eV (3.0%), where the percentages are of those energies' mean size. The clean slab has no moment in rev-vdW-DF2, but r²SCAN+rVV10 has a magnetic state that is 3 meV an atom lower, which isn't used.", "method": "Plane-wave PAW DFT in our DFT code. rev-vdW-DF2 made the structures and vibrations, from starts that learned potentials proposed, and r²SCAN+rVV10, optB88-vdW and RPBE are single points on those structures. optB88-vdW is close kin to rev-vdW-DF2, so their agreement shows little. RPBE has no dispersion, so it binds large fragments too weakly, to the slab and to each other. A star marks what is adsorbed. Energies are electronic, with no zero-point energy unless they say so. PET-MAD ran with D3 dispersion. The slab is Rh100, with its lowest 50 atoms held, in a cell of 1.57 nm² by 27.5 Å, with a dipole correction. Its k-mesh is 2×2 shifted for structures and 3×3 for energies, which are extrapolated from a Gaussian smearing of 0.2 eV. Each energy had a search for lower electronic states. rev-vdW-DF2's also tested for a magnet, and the other methods have spin only where it found one. In a bond or a structure the slab's atoms are marked (s) and the layer's (l), and z is from the slab's highest atom under the layer alone. Atoms count as bonded within 1.22 times the sum of their covalent radii plus 0.1 Å, and hollows of different stacking aren't told apart. Wavenumbers are with the slab held still, so by the reduced mass the stretch of a bond to one of its atoms is too low, by up to about half where that atom is much the lighter. The layer is held still too, so the stretch of a heavy atom's bond to one of its light atoms can be several times too low. The layer's copies are spectators, and whatever the equation names is added to them. Every structure has that same count, which stay whole on the slab but are arranged anew, and its energy is taken against the layer alone, as its own search arranged it, which needn't be the lowest way. What is added can squeeze the spectators into the rest of a small cell, which can cost more than on a wide face at this coverage. Only a metal atom that is added, bare or in a complex, may bond to spectators, and not if one of its ligands is their like. Any other bond to one counts as another species, and so as another step. Whether such a layer would form, or last at a process's temperature, isn't tested here. Each reactant and product is at its lowest found, in a cell of its own with the whole layer. But Rh(MeCp)(chd)* was sought by landing the free molecule, so a lower form may lie behind a barrier. A path may pass through such a form, and the values still count from the given one.", "the_layer_alone_in_rev-vdW-DF2": {"copies_by_their_bonds": {"H to 3 Rh": 16}}, "search": "The learned potential PET-MAD began 18 scans and 40 guesses with the bonds half made, tried tops in 64 further arrangements of the spectators, and refined the lowest. DFT tried 3 of its lowest paths, and a lower one may exist. Moves between sites, of the spectators too, are taken to be faster than the step.", "known_errors": ["Against 15 barriers of small molecules on Ru, Rh, Ir and NiAl, derived from measurements (three are those of functionals that match molecular beams, one of them RPBE), the mean absolute error was 0.41 eV (46% of the mean size) in rev-vdW-DF2, 0.50 (55%) in r²SCAN+rVV10, 0.35 (39%) in optB88-vdW and 0.16 (18%) in RPBE. On average rev-vdW-DF2 put the 7 from the gas 0.56 eV (77%) too low, the 5 splittings on the surface 0.29 eV (31%) too low and the 3 recombinations 0.28 eV (22%) too high. In rev-vdW-DF2, 29 differences between them of over 0.2 eV (0.87 on average) were 58% off, and 86% had the right sign. So rev-vdW-DF2 missed our pass mark (0.2 eV and 25%, with differences under 50% off and 85% right in sign). RPBE met it. Trends between faces are barely tested. No measured case had a halogen, a precursor or a large ligand, or was on Mo or a silicide.", "In all 26 whole reactions that were checked against tabulated enthalpies (of metal halides, carbonyls and RuO₄), all four methods put the way from the gaseous precursor to the film too far uphill, by a mean 1.6 to 1.9 eV a molecule (47% to 57% of the mean size). Their spread doesn't show this error, and how it's shared among the steps is unknown.", "That check is of clean faces. Among spectators only two values were checked, water's binding among O on Ru and CO's barrier to burning among O on Rh (with 0.44 of a layer, against the measured 0.5), and the mean absolute error was 0.18 eV (20% of the mean size) in rev-vdW-DF2, 0.33 (37%) in r²SCAN+rVV10, 0.18 (21%) in optB88-vdW and 0.27 (30%) in RPBE. These are too few for a pass.", "A lower arrangement may exist. A fragment that is no step's reactant has seldom had such a start.", "Of 161 random states and tops on covered faces, a search twice as long from another seed found one lower by over 0.1 eV for 29 (18%), by 1.12 eV at most, and only a higher one for 25. It found one for 1 of the 2 that had none.", "In 14 random cases with no spin in the narrower cells, VASP's r²SCAN+rVV10 gave the saddles' heights over their two ends within 0.008 eV of this program's on average (1.0% of their mean size), and 0.04 eV at worst."], "outcome": "The top is a saddle that was converged on DFT's forces, with a negative curvature along its mode. DFT relaxations from its two sides gave the structures before and after it. Those could stop at 0.05 eV/Å, so either may be a shelf and no true minimum.", "top_above_the_reactants_eV": {"covered": {"rev-vdW-DF2": 0.75, "r²SCAN+rVV10": 0.79, "optB88-vdW": 0.78, "RPBE": 0.79, "range": "0.04 eV, 5% of their mean size (0.04 eV without RPBE)"}, "clean": {"rev-vdW-DF2": 0.72, "r²SCAN+rVV10": 0.77, "optB88-vdW": 0.74, "RPBE": 0.61}}, "top_above_the_free_molecule_eV": {"covered": {"rev-vdW-DF2": -0.47, "r²SCAN+rVV10": -0.82, "optB88-vdW": -0.5, "RPBE": 1.32, "range": "2.14 eV, 275% of their mean size (0.35 eV without RPBE)", "signs": "differ, but only by RPBE's"}, "clean": {"rev-vdW-DF2": -0.63, "r²SCAN+rVV10": -0.96, "optB88-vdW": -0.63, "RPBE": 1.12}}, "rise_of_the_top_from_the_clean_face_eV": {"rev-vdW-DF2": 0.16, "r²SCAN+rVV10": 0.14, "optB88-vdW": 0.13, "RPBE": 0.2, "range": "0.07 eV, 44% of their mean size (0.03 eV without RPBE)", "signs": "agree"}, "rates": {"about": "By transition-state theory, at kT/h over the highest in free energy of the top and the two sides, with no tunnelling, diffusion or count of equivalent paths. Where two fragments meet, a constant is per site, and is to be multiplied by both coverages. The adsorbate's atoms vibrate harmonically on a rigid slab, with imaginary modes and those under 50 cm⁻¹ raised to that, which understates the entropy of what is loosely bound. They leave out the layer's own vibrations and the entropy of its arrangements. The products apart have no energy here, so no rise to them is counted.", "°C": [200, 300, 400], "forward": {"rev-vdW-DF2_zero_point_change_to_the_top_eV": -0.15, "rev-vdW-DF2_prefactor_over_the_top_at_300_°C_per_s": "2.9e+12", "log10_rate_constant_per_s": {"rev-vdW-DF2": [6.0, 7.2, 8.0], "r²SCAN+rVV10": [5.6, 6.8, 7.7], "optB88-vdW": [5.7, 6.9, 7.8], "RPBE": [5.5, 6.8, 7.7], "range": [0.5, 0.4, 0.3], "range_without_RPBE": [0.4, 0.4, 0.3]}}, "from_the_gas": {"about": "Of an ideal gas that is trapped at every collision, and then either leaves or takes this step, on 15 sites a nm². It assumes a free way to where the path begins, which may be a ready hole in the layer, so the real chance may be orders of magnitude lower.", "collisions_per_site_and_s_at_10_Pa": [5000.0, 4500.0, 4200.0], "log10_chance_per_collision_if_the_way_in_is_free": {"rev-vdW-DF2": [0.0, -0.1, -0.4], "r²SCAN+rVV10": [0.0, 0.0, 0.0], "optB88-vdW": [0.0, -0.1, -0.3], "RPBE": [-17.7, -15.3, -13.6], "range": [17.7, 15.3, 13.6], "range_without_RPBE": [0.0, 0.1, 0.4]}}}, "in_rev-vdW-DF2": {"apart": {"Rh(MeCp)(chd)*": "C to 1 Rh (×2)", "H*": "H to 3 Rh"}, "along_the_path": {"before": {"eV_against_the_top_on_the_structures_mesh": -0.55, "parting_C21–H22_Å": 1.13, "bonded": "C to 1 Rh"}, "top": {"eV_against_the_top_on_the_structures_mesh": 0.0, "parting_C21–H22_Å": 1.52, "bonded": "C to 1 Rh (×2); H to 1 Rh"}, "after": {"eV_against_the_top_on_the_structures_mesh": -0.5, "parting_C21–H22_Å": 2.43, "bonded": "C to 1 Rh (×2); H to 3 Rh"}}, "at_the_top": {"bonds_to_the_slab_Å": {"C17–Rh(s)": [2.37], "C21–Rh(s)": [2.41], "H22–Rh(s)": [1.68]}, "own_bonds_Å": {"Rh1–C6": 2.27, "C2–C6": 1.5, "Rh1–C7": 2.2, "C6–C7": 1.44, "Rh1–C9": 2.21, "C7–C9": 1.43, "Rh1–C11": 2.2, "C9–C11": 1.44, "Rh1–C13": 2.26, "C6–C13": 1.43, "C11–C13": 1.43, "Rh1–C15": 2.12, "Rh1–C17": 2.13, "C15–C17": 1.45, "Rh1–C19": 2.18, "C17–C19": 1.45, "C19–C21": 1.47, "C21–C24": 1.53, "Rh1–C27": 2.2, "C15–C27": 1.43, "C24–C27": 1.51}, "bader_charge_e": 0.21, "bader_charges_e": {"Rh1": 0.48, "C2": 0.04, "C6": -0.06, "C7": -0.1, "C9": -0.1, "C11": -0.09, "C13": -0.09, "C15": -0.09, "C17": -0.18, "C19": -0.09, "C21": -0.07, "C24": 0.06, "C27": -0.08}, "work_function_eV": {"the_layer_alone": 5.46, "with_it": 4.2}, "wavenumbers_cm-1": "876i 15 25 36 46 69 73 95 138 146 159 197 239 295 305 323 345 358 373 395 453 495 504 557 569 580 592 615 767 776 789 803 813 836 851 863 872 874 888 908 935 959 960 967 1011 1016 1029 1032 1037 1068 1110 1129 1163 1216 1220 1255 1279 1315 1323 1348 1365 1369 1370 1376 1389 1420 1431 1443 1463 1664 2704 2857 2934 2953 2975 2991 3014 3017 3051 3083 3129 3135 3146 3160", "to_the_nearest_spectators_Å": ["H22–H(l) 2.39", "H20–H(l) 2.43", "H20–H(l) 2.43"], "structure_Å": "Rh1 0.00 0.00 4.41; C2 0.50 3.30 4.72; H3 -0.45 3.57 4.23; H4 1.28 3.29 3.95; H5 0.75 4.11 5.43; C6 0.40 1.99 5.42; C7 1.48 1.06 5.65; H8 2.50 1.21 5.32; C9 0.99 -0.07 6.38; H10 1.57 -0.91 6.74; C11 -0.42 0.14 6.57; H12 -1.10 -0.54 7.08; C13 -0.77 1.41 6.00; H14 -1.77 1.85 5.99; C15 -1.39 -0.56 2.91; H16 -2.40 -0.15 2.93; C17 -0.30 0.17 2.31; H18 -0.41 1.25 2.07; C19 1.00 -0.43 2.52; H20 1.89 0.19 2.38; C21 1.19 -1.89 2.45; H22 1.75 -2.71 1.30; H23 2.16 -2.16 2.88; C24 0.03 -2.69 3.03; H25 -0.43 -3.36 2.26; H26 0.40 -3.37 3.82; C27 -1.02 -1.76 3.58; H28 -1.79 -2.24 4.19; Rh(s) -0.29 0.48 -0.04; Rh(s) 1.07 -1.83 0.04; H(l) 1.08 -4.98 0.93; H(l) 3.78 -0.28 0.93; H(l) 2.41 2.07 0.93"}}, "notes": ["In RPBE the reactant lies above the free molecule at this structure, so barriers and rates from that state mean little there."], "doubts": ["The barrier to getting through the layer from the gas has no estimate here, and may be what limits this step."], "run_times": ["a search for a fragment's layers with the learned potential PET-MAD (137 atoms): 1,607 s on 16 vCPUs (AMD EPYC).", "anneals by molecular dynamics, and relaxations with a learned potential, and not DFT (116 atoms): 69 s on one shared H100.", "relaxations with a learned potential, and not DFT (116 atoms): 1 s on one shared H100.", "rev-vdW-DF2 relaxation of a slab in our DFT code, 4 runs (116 atoms): 57 to 90 s each on 16 vCPUs (AMD EPYC).", "rev-vdW-DF2 single point on a slab in our DFT code, with a search for lower electronic states, 4 runs (116 to 144 atoms): 74 to 1,586 s each on 16 vCPUs (AMD EPYC, Intel Xeon).", "a search for a fragment's poses with the learned potential PET-MAD (128 atoms): 1,132 s on 16 vCPUs (AMD EPYC).", "a search for a step's saddles with the learned potential PET-MAD, 2 runs (128 to 144 atoms): 2,730 to 3,115 s each on 16 vCPUs (AMD EPYC).", "a search for a fragment's poses among spectators with the learned potential PET-MAD (144 atoms): 492 s on 16 vCPUs (AMD EPYC).", "rev-vdW-DF2 search for a saddle and its ends in our DFT code, with the learned potential PET-MAD choosing the steps (144 atoms): 5,235 s on 16 vCPUs (Intel Xeon).", "r²SCAN+rVV10 single point on a slab in our DFT code, with a search for lower electronic states, 2 runs (116 to 144 atoms): 533 to 702 s each on 16 vCPUs (AMD EPYC).", "optB88-vdW single point on a slab in our DFT code, with a search for lower electronic states, 2 runs (116 to 144 atoms): 119 to 171 s each on 16 vCPUs (AMD EPYC).", "RPBE single point on a slab in our DFT code, with a search for lower electronic states, 2 runs (116 to 144 atoms): 121 to 514 s each on 16 vCPUs (AMD EPYC, Intel Xeon).", "rev-vdW-DF2 force constants of an adsorbate by finite differences in our DFT code, 5 runs (144 atoms): 1,239 to 5,049 s each on 16 vCPUs (AMD EPYC, Intel Xeon)."]}